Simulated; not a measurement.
{"formula": "AuVS2", "space_group": "R-3m", "property": "magnetic moments under pressure", "method": {"name": "r²SCAN, from cells of slightly less and more volume with the shape and atoms relaxed, at 0 K", "program": "dft", "known_error": "In our tests of r²SCAN on three strongly magnetic metals, the net moment's fall with pressure was within 12% of the measured one in two of them, but three times too small in YFe₂, and in 29 crystals whose d ln m/d ln V was 1 or more, another meta-GGA found no magnetic order in half, and typically differed by a factor of two in the rest."}, "notes": ["The values leave out spin–orbit coupling.", "The remaining notes are on the crystal's structure and ground state.", "Without a U, r²SCAN can turn an insulating sulfide or selenide with moments into a metal, as r²SCAN did GaV₄S₈ in our tests, though most such metals had no gap in HSE06 either.", "r²SCAN can give a metal moments that are too large, or that the real one lacks, and can choose the wrong order."], "caution": "The crystal's structure or ground state is in some doubt; see the notes after the results.", "structure": {"cell": {"a": 3.454, "c": 21.985}, "sites": [["Au", "3a", 0, 0, 0], ["V", "3b", 0, 0, 0.5], ["S", "6c", 0, 0, 0.1047]], "relaxed_in": "r²SCAN", "starting_structure": "a calculated one from the Alexandria database"}, "values": {"log_moment_slope_with_log_volume": 0.77, "hydrostatic_bulk_modulus_GPa": 56.9}, "ground_state": {"method": "r²SCAN", "program": "dft", "energy_above_hull_meV_per_atom": 19, "magnetic_order": "antiferromagnetic", "kind_of_order_is_decided_in_this_method": false}, "notes_on_the_results": {"notes": ["With 2% less and more volume (steps of 0.02 in ln V), and the shape and atoms relaxed, in the same magnetic order, the pressure changes by +1.16 and −1.12 GPa, which is a bulk modulus of 56.9 GPa. Each 1% of volume changes a by 0.52% and c by −0.05%.", "The integral of the spin density's size, which is 0.52 μB per atom, changes by −1.66% when squeezed and by +1.42% when stretched, so d ln m/d ln V is 0.77.", "The remaining notes are on the crystal's structure and ground state.", "The crystal lies 19 meV per atom above another structure of this formula, in space group P6_3/mmc.", "The magnetic order is undecided, since the states that were compared may fill their orbitals differently.", "In its magnetic order, a distortion strains the crystal by up to 2.6% and shifts atoms by up to 0.04 Å, which is averaged out in the structure that is given."]}, "run_times": {"this_property": ["r²SCAN relaxation in a fixed cell, 7 runs (8 atoms, 600 k-points, spin-polarised): from 24 s (2 steps) to 83 s (4 steps) on 16 vCPUs (Intel Xeon), summing to 6.2 min."]}}